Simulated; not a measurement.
{"formula": "AgCoO2", "space_group": "P6_3/mmc", "property": "Bader charges", "method": {"name": "r²SCAN+U (U = 2.3 eV on Co), with Bader's analysis of the density", "program": "our DFT code", "known_error": "In our tests on over 100 crystals, our DFT code's and VASP's mean charges of an element differed by 0.01 e in the median, and by about 0.3 e at most, in perchlorates, where our DFT code's match a calculation with all the electrons."}, "notes": ["A Bader charge is not an oxidation state: in a salt it's usually smaller, and in an alloy it also counts how the atoms share the space.", "Our own script averages the atoms' charges, and gives any maximum of the density on a bond between two like atoms of a non-metal or metalloid to those atoms.", "The remaining notes are on the crystal's structure and ground state.", "r²SCAN+U puts Cu's and Ag's filled d levels too high, so such a compound's gap is typically 0.8 to 1.5 eV too narrow, and can close."], "values": {"mean_charges_e": {"Ag": 0.52, "Co": 1.51, "O": -1.02}, "mean_basin_volumes_Å3": {"Ag": 16.5, "Co": 7.2, "O": 9.9}}, "structure": {"cell": {"a": 2.867, "c": 24.508}, "sites": [["Ag", "2a", 0, 0, 0], ["Ag", "2c", "1/3", "2/3", 0.25], ["Co", "4f", "1/3", "2/3", 0.625], ["O", "4e", 0, 0, 0.0858], ["O", "4f", "1/3", "2/3", 0.1642]], "relaxed_in": "r²SCAN+U (U = 2.3 eV on Co)", "starting_structure": "a calculated one from the Materials Project"}, "ground_state": {"method": "r²SCAN+U", "program": "our DFT code", "energy_above_hull_meV_per_atom": 0, "magnetic_order": "none"}, "run_times": {"this_property": ["Our DFT code, r²SCAN+U single point with Bader charges (16 atoms, 338 k-points): 36 s on 4 vCPUs (AMD EPYC)."]}}